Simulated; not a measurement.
{"formula": "SrCuIn", "space_group": "P2_1/m", "property": "plasma frequency and Fermi velocity", "method": {"name": "r²SCAN", "program": "The DFT code and BoltzTraP2 26.3.1", "known_error": "In our tests on 28 metals, its plasma frequencies missed the measured ones by 13% in the median and were mostly too high, most of all in the magnets Fe and FeSn, at 1.7 and 2.6 times the measured."}, "notes": ["BoltzTraP2 interpolated the bands from 2680 irreducible k-points. The sums over the Fermi surface are at 300 K, without spin–orbit coupling. The plasma frequency is Drude's, unscreened. All electrons are taken to have one mean free path λ, which isn't calculated. Correlations that make electrons heavier are left out."], "structure": {"cell": {"a": 5.027, "b": 4.405, "c": 7.313, "beta": 97.71}, "sites": [["Sr", "2e", 0.231, 0.25, 0.3272], ["Cu", "2e", 0.859, 0.25, 0.9764], ["In", "2e", 0.3341, 0.25, 0.8502]], "relaxed_in": "r²SCAN", "starting_structure": "a calculated one from the Alexandria database"}, "values": {"plasma_frequency_eV": 3.9, "rms_fermi_velocity_1e5_m_per_s": 5.41, "resistivity_times_mean_free_path_1e-16_ohm_m2": 18.8, "lowest_plasma_frequency_eV": 2.67, "highest_plasma_frequency_eV": 4.61, "resistivity_times_mean_free_path_along_best_axis_1e-16_ohm_m2": 13.7, "resistivity_times_mean_free_path_along_worst_axis_1e-16_ohm_m2": 37.0}, "ground_state": {"method": "r²SCAN", "program": "dft", "energy_above_hull_meV_per_atom": 63, "magnetic_order": "none"}, "notes_on_the_results": {"notes": ["The plasma frequency is 4.61 eV normal to the bc plane, 4.16 along b and 2.67 along c, with a root mean square of 3.90. On their own k-mesh, these sums have 0.53 states per eV and atom at the Fermi level.", "The resistivity times λ is 13.7 × 10⁻¹⁶ Ω m² normal to the bc plane, 16.8 along b and 37.0 along c, with a harmonic mean of 18.8."]}, "run_times": {"this_property": ["r²SCAN single point with band energies (6 atoms, 280 k-points, bands at 140 k-points): 36 s on 4 vCPUs (Intel Xeon).", "r²SCAN single point with band energies, 7 runs (6 atoms, 280 k-points): from 9 s (bands at 320 k-points) to 17 s (bands at 1,340 k-points) on 16 vCPUs (Intel Xeon), summing to 99 s.", "BoltzTraP2, band interpolation and Boltzmann transport, 4 runs (6 atoms, 4 bands): from 5 s (140 irreducible k-points) to 34 s (2,680 irreducible k-points) on 4 vCPUs (Intel Xeon), summing to 55 s.", "Together these used 32 vCPU-minutes."]}}